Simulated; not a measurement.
{"formula": "RuSeS", "space_group": "P2_13", "property": "relaxed structure and formation energy", "method": {"name": "r²SCAN", "program": "dft", "known_error": "On compounds other than oxides and halides in our tests, it missed measured formation enthalpies by 0.06 eV per atom and volumes by 1.6% on average. Its competing phases and elements may have used one too. Put on one zero, their energies agreed within 0.13 meV per atom in nine of ten, but about one magnetic run in fifty ended in another state."}, "notes": ["A learned potential took the relaxation's first steps, and DFT finished it. No distortion of lower symmetry was looked for, except any that an order of spins or orbitals brings, so the crystal may be unstable against one.", "The hull is built from a list of measured and predicted phases of these elements, in the same method. Most of those were relaxed by a learned potential and then loosely by DFT, which in a few left the potential's cell as it was.", "In our tests the cohesive energies of 22 transition metals missed by 0.4 eV per atom on average, and a compound carries its elements' errors in proportion.", "The formation energy is relative to hcp Ru, trigonal Se and orthorhombic S₈.", "Our list of phases has no other structure of this formula, so none was compared.", "The relaxed crystal is itself among the listed phases, one from the Materials Project."], "caution": "Some of these results are doubtful; see the notes after them.", "structure": {"cell": {"a": 5.804}, "sites": [["Ru", "4a", 0.008, 0.008, 0.008], ["Se", "4a", 0.3821, 0.3821, 0.3821], ["S", "4a", 0.6151, 0.6151, 0.6151]], "relaxed_in": "r²SCAN", "before_relaxation": {"source": "a calculated one from the Materials Project", "space_group": "P2_13", "cell": {"a": 5.836}, "sites": [["Ru", "4a", 0.0083, 0.0083, 0.0083], ["Se", "4a", 0.3812, 0.3812, 0.3812], ["S", "4a", 0.6164, 0.6164, 0.6164]]}}, "values": {"formation_energy_eV_per_atom": -0.595, "energy_above_hull_meV_per_atom": 18, "cohesive_energy_eV_per_atom": 4.52, "band_gap_eV": 0.65, "gap_is_direct": false, "least_direct_gap_eV": 1.02, "density_g_per_cm3": 7.21, "volume_Å3_per_atom": 16.29, "magnetic_order": "none", "dimensions_of_bonding": 3, "is_polar": false, "nearest_neighbours_Å": {"Se–S": 2.34, "Ru–S": 2.38}, "neighbours": {"Ru": "3 S at 2.38 Å and 3 Se at 2.46 Å [RuS₃Se₃ octahedron, angles 85 to 97°]", "Se": "1 S at 2.34 Å and 3 Ru at 2.46 Å", "S": "1 Se at 2.34 Å and 3 Ru at 2.38 Å"}, "lowest_mixture_of_other_formulas": [{"formula": "RuS2", "space_group": "Pa-3", "share_of_atoms": 0.5, "formation_energy_eV_per_atom": -0.703, "structure_is_from": "the Materials Project"}, {"formula": "RuSe2", "space_group": "Pa-3", "share_of_atoms": 0.5, "formation_energy_eV_per_atom": -0.524, "structure_is_from": "the Materials Project"}], "energy_above_that_mixture_meV_per_atom": 18}, "notes_on_the_results": {"notes": ["With a gap as narrow as this crystal's, r²SCAN can put the wrong valley lowest, as it does in Ge.", "Through its 3 S, Ru shares corners with 6 Ru (Ru–S–Ru 116°). That count leaves out Se.", "No moments survive from a start with parallel spins.", "The band gap is indirect, from a point near k = (0.44, 0, 0) to Γ. The least direct gap lies at Γ. Here k is in the reciprocal axes of the conventional cell.", "At its size, the gap in r²SCAN is typically 20 to 40% too narrow, by our tests, and can be under half the real one."]}, "run_times": {"relaxation_and_ground_state": ["The learned potential PET-MAD, first guess at the structure, which DFT may not use (12 atoms): 13 s on 4 vCPUs (AMD EPYC).", "r²SCAN single point, 3 runs (12 atoms): from 12 s (54 k-points, spin-polarised) to 17 s (256 k-points) on 4 vCPUs (AMD EPYC), summing to 45 s.", "r²SCAN relaxation (12 atoms, 5×5×5 k-mesh, 5 steps): 17 s on 4 vCPUs (AMD EPYC).", "r²SCAN single point with band energies, 2 runs (12 atoms, 108 k-points): 15 s (bands at 15 k-points) and 22 s (bands at 66 k-points) on 4 vCPUs (AMD EPYC).", "Together these used 7.5 vCPU-minutes."]}}